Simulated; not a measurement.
{"formula": "Hf2NiAl8", "space_group": "P4/mmm", "property": "surface energy and work function", "of": {"face": "(0 0 1)", "terminations": ["2 Al, with Ni at 1.32 Å beneath it as cut", "HfAl, with 2 Al at 2.02 Å and HfAl at 4.05 Å beneath it as cut"]}, "method": {"name": "r²SCAN on a slab", "program": "dft", "known_error": "In our r²SCAN tests, work functions were 0.2 eV too low on average and up to 0.7 (37 faces of 16 crystals), and five elements' mean surface energies within 21% of measurement; compounds' are untested."}, "notes": ["The surface stress is rough: in our test on one face of a metal, it went from 0.8 to 1.9 N/m with the mesh and the thickness.", "The cut breaks 24.0 Al–Al (2.84 Å) and 24.0 Hf–Al (2.89 Å) bonds per nm², for the two new faces together.", "The slab's two sides differ, so its energy and stress are their means, and any pair of numbers is in the order of the terminations.", "The slab is bare and stoichiometric. A learned potential (PET-OMat) chose its cut and starting positions, from which r²SCAN relaxed it, with its middle held. A reconstruction may have been missed, and no other thickness was tried.", "The values leave out spin–orbit coupling."], "structure": {"cell": {"a": 4.08, "c": 10.712}, "sites": [["Hf", "2g", 0, 0, 0.3144], ["Ni", "1a", 0, 0, 0], ["Al", "2e", 0, 0.5, 0.5], ["Al", "2h", 0.5, 0.5, 0.3075], ["Al", "4i", 0, 0.5, 0.1231]], "relaxed_in": "r²SCAN", "starting_structure": "a calculated one from the Alexandria database", "slab": {"atoms": 22, "thickness_A": 10.7, "surface_cell": {"a": 5.77, "b": 5.77, "gamma": 90.0}}}, "values": {"mean_surface_energy_J_per_m2": 1.61, "work_function_eV": [3.68, 4.13], "mean_tensile_surface_stress_averaged_over_directions_N_per_m": 2.6, "outer_atoms_move_out_from_slab_middle_A": [{"Al": -0.09}, {"Hf": -0.06, "Al": 0.08}]}, "ground_state": {"method": "r²SCAN", "program": "dft", "energy_above_hull_meV_per_atom": 26, "magnetic_order": "none"}, "notes_on_the_results": {"notes": ["Relaxing doubles the face's cell."]}, "run_times": {"this_property": ["The learned potential PET-OMat, first guess at the structure, which DFT may not use (11 atoms): 9 s on 4 vCPUs (AMD EPYC).", "The learned potential PET-OMat, screening and relaxations of candidate slabs, 3 runs (at most 112 atoms): from 24 s (1 face) to 3.8 min (13 faces) on 16 vCPUs, summing to 4.8 min.", "r²SCAN relaxation in a fixed cell, 3 runs (cell with vacuum): from 14 s (22 atoms, 49 k-points, 4 steps) to 2.8 min (55 atoms, 21 k-points, 6 steps) on 16 vCPUs, summing to 3.8 min.", "r²SCAN single point, 6 runs: from 14 s (22 atoms, 100 k-points, cell with vacuum) to 86 s (55 atoms, 40 k-points, cell with vacuum) on 16 vCPUs, summing to 3.7 min.", "Together these used 3.3 vCPU-hours.", "These runs were for 3 cuts of its faces together."]}}